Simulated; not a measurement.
{"formula": "RbPuF5", "space_group": "P-1", "property": "electric field gradients and quadrupole couplings", "method": {"name": "r²SCAN+U (U = 1 eV on Pu)", "program": "dft", "known_error": "In our tests on 74 crystals, none a known magnet or with a U, 83 quadrupole couplings lay typically 10% from the measured ones, but small ones can be far off, and in four salts with nearly degenerate d orbitals Fe's Mössbauer splittings were mostly 1.6 to 3 times too large."}, "notes": ["The gradients are for atoms at rest. Vzz is the tensor's principal value of largest size. A coupling is the size of eQVzz/h, for the isotope's tabulated quadrupole moment Q (Stone, IAEA, INDC(NDS)-0833, 2021). A site's number counts its element's sites in the structure's order.", "Spin–orbit coupling is left out, which can move the gradients at and beside Pu. In our tests it moved some heavy elements' by next to nothing, and Bi's in Bi₂Se₃ by over half.", "The gradients are those of the magnetic state, whose order, uneven filling of the orbitals or slight distortion can give a site a gradient or an asymmetry that the structure's symmetry forbids. Where it makes a site's atoms differ, the largest is given. An NQR line leaves out the hyperfine field of that order, which would split it.", "The remaining notes are on the crystal's structure and ground state.", "r²SCAN+U can choose the wrong magnetic order, or give one to a crystal that really has none."], "caution": "Some of these results are doubtful; see the notes after them.", "structure": {"cell": {"a": 3.956, "b": 7.04, "c": 8.691, "alpha": 84.28, "beta": 89.63, "gamma": 76.9}, "sites": [["Rb", "2i", 0.302, 0.4843, 0.2453], ["Pu", "1a", 0, 0, 0], ["Pu", "1b", 0, 0, 0.5], ["F", "2i", 0.0405, 0.8929, 0.2577], ["F", "2i", 0.1154, 0.7195, 0.9069], ["F", "2i", 0.1343, 0.6852, 0.5409], ["F", "2i", 0.4355, 0.1626, 0.9291], ["F", "2i", 0.462, 0.0901, 0.3729]], "relaxed_in": "r²SCAN+U (U = 1 eV on Pu)", "starting_structure": "a calculated one from the Alexandria database"}, "values": {"sites": {"Rb": {"Vzz_1e21_V_per_m2": 3.03, "asymmetry": 0.95, "Vzz_axis": "at 87° to its shortest bond (to F)", "isotope": "87Rb", "quadrupole_coupling_size_MHz": 9.79, "highest_NQR_line_MHz": 5.59}, "Pu1": {"Vzz_1e21_V_per_m2": null}, "Pu2": {"Vzz_1e21_V_per_m2": null}, "F1": {"Vzz_1e21_V_per_m2": 6.06, "asymmetry": 0.65}, "F2": {"Vzz_1e21_V_per_m2": 5.48, "asymmetry": 0.41}, "F3": {"Vzz_1e21_V_per_m2": 5.67, "asymmetry": 0.14}, "F4": {"Vzz_1e21_V_per_m2": 5.82, "asymmetry": 0.79}, "F5": {"Vzz_1e21_V_per_m2": 5.64, "asymmetry": 0.66}}}, "ground_state": {"method": "r²SCAN+U", "program": "dft", "energy_above_hull_meV_per_atom": 16, "magnetic_order": "ferromagnetic", "kind_of_order_is_decided_in_this_method": false}, "notes_on_the_results": {"notes": ["In 10²¹ V/m², Vzz comes out as −32.0 (asymmetry 0.20) at Pu1 and −29.8 (asymmetry 0.28) at Pu2. That isn't given as a value, since the f shell may be partly filled, and this calculation can't be relied on for which of its orbitals are filled.", "Where the asymmetry is near 1, Vzz's sign and axis say little.", "The remaining notes are on the crystal's structure and ground state.", "The crystal's relaxation began in space group C2/c with 14 atoms in the primitive cell, and didn't keep that symmetry.", "The ground state's moments on plutonium are the spins alone, without the orbital moments that spin–orbit coupling brings. The real moments on plutonium, and their order, may be quite different, or they may vanish.", "The magnetic order is undecided, since the lowest states are too close to rank with confidence.", "The magnetic order is in doubt, since the runs that ranked the orders may have filled the orbitals differently.", "The electrons with a U may settle in several states, and this is the lowest that a search found in this cell. An order of f orbitals can distort a crystal far more here than it really does."]}, "run_times": {"this_property": ["r²SCAN+U single point with electric field gradients (14 atoms, 192 k-points, spin-polarised): 49 s on 16 vCPUs (AMD EPYC)."]}}